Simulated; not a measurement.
{"formula": "Ba4Tc3O10", "space_group": "I4/mmm", "property": "magnetic ground state among collinear orders", "method": {"name": "r²SCAN", "program": "dft", "known_error": "On insulators without a U in our tests, it told rightly whether a magnet has a net moment or is an antiferromagnet in 124 of 135, missed measured ordered moments by 0.4 μB on average, and gave an order to 9 of 22 that really have none. Its competing phases and elements may have used any of our builds. Put on one zero, their energies agreed within 0.13 meV per atom in nine of ten, but about one magnetic run in fifty ended in another state."}, "notes": ["The moments are spins alone, and a site's is that within a sphere whose radius is about 0.4 of its atom's shortest bond. That holds only a third to three quarters of a 4d or 5d ion's spin.", "A label such as Tc1 counts that element's sites, in the structure's order."], "caution": "Some of these results are doubtful; see the notes after them.", "structure": {"cell": {"a": 4.032, "c": 29.551}, "sites": [["Ba", "4e", 0, 0, 0.2977], ["Ba", "4e", 0, 0, 0.4321], ["Tc", "2a", 0, 0, 0], ["Tc", "4e", 0, 0, 0.1378], ["O", "4c", 0, 0.5, 0], ["O", "4e", 0, 0, 0.0683], ["O", "4e", 0, 0, 0.2059], ["O", "8g", 0, 0.5, 0.1378]], "relaxed_in": "r²SCAN", "starting_structure": "a calculated one from the Alexandria database"}, "values": {"magnetic_order": "antiferromagnetic", "kind_of_order_is_decided_in_this_method": true, "net_moment_μB_per_formula_unit": 0.0, "site_moments_μB": {"Tc1": [1.5, -1.5], "Tc2": [1.52, -1.52], "O3": [0.07, -0.07]}, "list_of_orders": [{"order": "the ground state's order (spins opposed in all of the Tc1–Tc1 pairs at 4.06 Å, all of the Tc2–Tc2 pairs at 4.06 Å, all of the Tc1–Tc2 pairs at 4.10 Å and half of the Tc2–Tc2 pairs at 7.16 Å)", "energy_meV_per_magnetic_atom": -346}, {"order": "spins opposed in all of the Tc1–Tc1 pairs at 4.06 Å, all of the Tc2–Tc2 pairs at 4.06 Å, none of the Tc1–Tc2 pairs at 4.10 Å and half of the Tc2–Tc2 pairs at 7.16 Å", "energy_meV_per_magnetic_atom": -272}, {"order": "spins opposed in half of the Tc1–Tc1 pairs at 4.06 Å, half of the Tc2–Tc2 pairs at 4.06 Å, all of the Tc1–Tc2 pairs at 4.10 Å and half of the Tc2–Tc2 pairs at 7.16 Å", "energy_meV_per_magnetic_atom": -229}, {"order": "parallel spins", "energy_meV_per_magnetic_atom": 0}]}, "ground_state": {"method": "r²SCAN", "program": "dft", "energy_above_hull_meV_per_atom": 0}, "notes_on_the_results": {"notes": ["By their coarse meshes of k-points, the list's energies can be several meV off.", "Spins are opposed in all of the Tc1–Tc1 pairs at 4.03 Å and in all of the Tc2–Tc2 pairs at 4.03 Å. The pairs that O bridges at over 140° are Tc–O–Tc at 4.03 Å (180°) and 4.07 Å (180°), all opposed.", "This is the lowest state found from ten collinear starts. The list's distances and energies, per Tc, are from rougher runs with fewer k-points, on the structure relaxed from parallel spins. With the two compared states relaxed and with the full k-points, this state lies 364 meV per Tc below parallel spins. The list leaves out further states, from −140 up. In the list, the state at 0 is a metal.", "Without a U, the gap in r²SCAN of a compound with moments on an open d shell can be several times too narrow."]}}